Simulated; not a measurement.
{"formula": "Ba3Pd7B2", "space_group": "R-3m", "property": "electric field gradients and quadrupole couplings", "method": {"name": "r²SCAN", "program": "our DFT code", "known_error": "In our tests on 74 crystals, 83 quadrupole couplings of various elements lay typically 10% from the measured ones, and within 25% four times in five, though small ones can be far off."}, "notes": ["The gradients are for atoms at rest. Vzz is the tensor's principal value of largest size. A coupling is the size of eQVzz/h, for the isotope's tabulated quadrupole moment Q (Stone, IAEA, INDC(NDS)-0833, 2021). A site's number counts its element's sites in the structure's order."], "caution": "Some of these results are doubtful; see the notes after them.", "values": {"sites": {"Ba1": {"Vzz_1e21_V_per_m2": 27.6, "asymmetry": 0.0, "isotope": "137Ba", "quadrupole_coupling_size_MHz": 157, "highest_NQR_line_MHz": 78.6}, "Ba2": {"Vzz_1e21_V_per_m2": -2.77, "asymmetry": 0.0, "isotope": "137Ba", "quadrupole_coupling_size_MHz": 15.8, "highest_NQR_line_MHz": 7.9}, "Pd1": {"Vzz_1e21_V_per_m2": -13.1, "asymmetry": 0.0, "isotope": "105Pd", "quadrupole_coupling_size_MHz": 209, "highest_NQR_line_MHz": 62.8}, "Pd2": {"Vzz_1e21_V_per_m2": 10.4, "asymmetry": 0.67, "isotope": "105Pd", "quadrupole_coupling_size_MHz": 166, "highest_NQR_line_MHz": 46.2}, "B": {"Vzz_1e21_V_per_m2": -0.39, "asymmetry": 0.0, "Vzz_axis": "along c", "isotope": "11B", "quadrupole_coupling_size_MHz": 0.383, "highest_NQR_line_MHz": 0.191}}}, "structure": {"cell": {"a": 5.705, "c": 23.929}, "sites": [["Ba", "3a", 0, 0, 0], ["Ba", "6c", 0, 0, 0.1433], ["Pd", "3b", 0, 0, 0.5], ["Pd", "18h", 0.1652, 0.8348, 0.3945], ["B", "6c", 0, 0, 0.331]], "relaxed_in": "r²SCAN", "starting_structure": "a calculated one, made by putting other elements into a structure from the Materials Project or the Crystallography Open Database and relaxing it with the learned potential PET-OMat"}, "ground_state": {"method": "r²SCAN", "program": "our DFT code", "energy_above_hull_meV_per_atom": 47, "magnetic_order": "none"}, "notes_on_the_results": {"notes": ["By Löwdin's projections, B's p orbital along the axis of Vzz holds 0.91 electrons, and the two across it 0.78 each on average. These counts move charge from anions to cations, so they compare only between sites with like neighbours, and to about 0.03 electron. In our tests an imbalance of under 0.2 electron followed the gradient poorly.", "The gradient at Pd1 and Pd2 is what is left of large parts that cancel. In our repeats of gradients over 0.3 × 10²¹ V/m² that passed our other checks, our DFT code's and VASP's sizes differed by over a quarter at 3 of 36 sites of Pd and 12 of 55 of Pt.", "At Ba1, Ba2, Pd1 and Pd2, a coarser mesh of k-points may change the gradient by up to a quarter, or by 0.04 × 10²¹ V/m² where it is small."]}, "run_times": {"this_property": ["Our DFT code, r²SCAN single point with electric field gradients (12 atoms, 864 k-points): 9 s on 16 vCPUs (AMD EPYC).", "Our DFT code, r²SCAN single point with electric field gradients (12 atoms, 500 k-points): 25 s on 4 vCPUs (AMD EPYC).", "Our DFT code, r²SCAN single point (12 atoms, 500 k-points): 36 s on 4 vCPUs (AMD EPYC).", "Together these used 6.5 vCPU-minutes."]}}